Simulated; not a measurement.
{"formula": "BaIr2O6", "space_group": "P-31m", "property": "vacancy", "of": {"defect": "O vacancy", "charge": 0}, "method": {"name": "r²SCAN supercell, relaxed in a fixed cell", "program": "dft", "known_error": "In 25 pure metals the vacancy's energy was 0.3 eV from the measured one on average and up to 1.1 eV off, and O's in twelve oxides 0.8 eV and up to 1.9; no alloy or metallic compound was checked, and of magnetic compounds only two oxides, whose O vacancies were 0.3 and 0.9 eV too high."}, "notes": ["It is in an antiferromagnetic supercell of 72 atoms that repeats every 10.6 Å.", "The values leave out spin–orbit coupling.", "The remaining notes are on the crystal's structure and ground state.", "Without a U, r²SCAN can turn an insulating oxide or halide with moments into a metal.", "r²SCAN can give a metal moments that are too large, or that the real one lacks, and can choose the wrong order."], "caution": "Some of these results are doubtful; see the notes after them.", "values": {"formation_energy_with_its_atom_put_in_its_element_eV": 2.9, "the_same_with_no_atom_moved_eV": 3.2, "element_as": "O₂ molecules", "change_of_net_moment_muB": 0.0}, "structure": {"cell": {"a": 5.315, "c": 5.555}, "sites": [["Ba", "1a", 0, 0, 0], ["Ir", "2d", "1/3", "2/3", 0.5], ["O", "6k", 0.3949, 0, 0.3065]], "relaxed_in": "r²SCAN", "starting_structure": "a calculated one from the Open Quantum Materials Database"}, "ground_state": {"method": "r²SCAN", "program": "dft", "energy_above_hull_meV_per_atom": 21, "magnetic_order": "antiferromagnetic"}, "notes_on_the_results": {"notes": ["Relaxing moves the nearest atoms: 2 Ir by 0.07 Å inwards.", "A learned potential (PET-OMat) gave DFT its first guess, and found no other low minimum by pushing the atoms around this vacancy.", "The crystal lies above a mixture that has elemental O, so O's chemical potential in it may be above the element's, which would raise the energy by as much.", "The remaining notes are on the crystal's structure and ground state.", "Spin–orbit coupling takes the ground state's density of states at the Fermi level from 0.10 to 0.03 per eV per atom.", "The moments vanish in a run with spin–orbit coupling, so the magnetic order that is given may exist only without it."]}, "run_times": {"this_property": ["The learned potential PET-OMat, relaxations of a supercell with a vacancy (71 atoms, 1 defect position): 74 s on 16 vCPUs (AMD EPYC).", "r²SCAN relaxation in a fixed cell, 2 runs (3×3×3 k-mesh, spin-polarised, 6 steps): 3.6 min (71 atoms) and 3.7 min (72 atoms) on 16 vCPUs (AMD EPYC).", "r²SCAN single point, 3 runs (spin-polarised): from 25 s (18 atoms, 600 k-points) to 12 min (71 atoms, 150 k-points) on 16 vCPUs (AMD EPYC), summing to 14 min.", "r²SCAN single point (18 atoms, 108 k-points, spin-polarised): 18 s on 4 vCPUs (AMD EPYC).", "Together these used 6.2 vCPU-hours.", "Its runs, timed or not, include those on the perfect crystal, but not any shared ones behind its element's energy."]}}